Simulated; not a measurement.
{"formula": "Sc2Rh5ZnSi2", "space_group": "P4/mbm", "property": "optical response and colour of a metal", "method": {"name": "r²SCAN", "program": "dft", "known_error": "In our tests on 21 metals, its reflectance near 633 nm missed the measured one by 4 percentage points in the median, but by 19 to 28 in copper, TiN and AuAl₂, and in an earlier test by 38 in VN."}, "notes": ["The spectrum is that of independent particles, without local fields or spin–orbit coupling. The free electrons' damping isn't calculated, but taken as 0.1 eV. The transitions between bands are smeared by 0.1 eV, and their lifetimes, which would smooth peaks and dips, are left out.", "A reflectance is a flat surface's at normal incidence, and the colour is that of its mirror reflection in daylight. They and ε are means over polarisations. The film is free-standing and has that mean ε, and the sunlight is AM1.5G. The sphere is far smaller than the wavelength, and a value for a range is a mean over photon energy.", "The lowest plasmon is taken as the first energy at which ε₁ rises through zero with an ε₂ under 2, or under 5 if that zero is sharp. The strongest peak of energy loss can lie far higher. Over 8 eV ε₁ often grazes zero, so the plasmon can be many eV wide, and another zero could have counted. Its energy hasn't been tested against measurement."], "values": {"unscreened_plasma_energy_of_free_electrons_eV": 2.7, "least_unscreened_plasma_energy_over_polarisations_eV": 1.43, "polarisation_of_plasmon_and_onset": "along c", "lowest_plasmon_eV": 18.98, "interband_onset_eV": null, "reflectance_percent": {"450 nm": 45, "550 nm": 54, "633 nm": 59, "650 nm": 60}, "permittivity_at_633_nm": {"ε1": -2.8, "ε2": 19}, "interband_ε2": {"0.5 eV": 60, "0.75 eV": 50, "1 eV": 39, "1.25 eV": 36, "1.5 eV": 29, "2 eV": 18, "3 eV": 13, "5 eV": 8.6}, "plasmonic_quality_−ε1/ε2_at_633_nm": 0.15, "colour_CIELAB": {"L*": 79, "a*": 0, "b*": 9, "C*": 9}, "sunlight_absorbed_by_an_opaque_piece_percent": 43, "daylight_through_a_10_nm_film_percent": 27, "width_of_hyperbolic_range_eV": 0.0, "absorption_of_a_small_sphere_in_water_um2_per_um3": {"400 to 700 nm": 17, "700 to 1350 nm": 4.0}, "mean_interband_ε2_from_800_to_2500_nm": 42}, "structure": {"cell": {"a": 9.42, "c": 3.352}, "sites": [["Sc", "4g", 0.1722, 0.6722, 0], ["Rh", "2c", 0, 0.5, 0.5], ["Rh", "8j", 0.0705, 0.2073, 0.5], ["Zn", "2a", 0, 0, 0], ["Si", "4g", 0.3719, 0.8719, 0]], "relaxed_in": "r²SCAN", "starting_structure": "a calculated one from the Alexandria database"}, "ground_state": {"method": "r²SCAN", "program": "dft", "energy_above_hull_meV_per_atom": 0, "magnetic_order": "none"}, "notes_on_the_results": {"notes": ["The free electrons' plasma energy is 2.70 eV (1.4 across c and 4.2 along c). The plasmon is given for light polarised along c, where the crystal conducts best. That polarisation's ε₁ first rises through zero at 1.02 eV, but with an ε₂ of 54 that is too damped to count as a plasmon. The lowest zero that is sharp, or has little loss, is the plasmon at 18.98 eV.", "For light polarised along c, the ε₂ of the transitions between bands is already over 1 at 0.3 eV, the lowest energy that is looked at, so no onset is given. A clear window, in which it stays under 1 just above the plasmon, is looked for only where the plasmon lies under 5 eV.", "At 633 nm, by axis, ε is 2.7 + 21i across c and −14 + 15i along c. Depending on the polarisation, it reflects 53% across c and 71% along c, a contrast of 19 points by the unrounded values.", "The absorption of a small sphere of it in water has no strong, clear peak between 0.5 and 5 eV, but rises to 61 μm² per μm³ by 5 eV. The sphere's plasmon needs ε₁ near −3.5 and a small ε₂.", "From 1.06 eV to 2.73 eV, ε₁ is negative for one polarisation and positive for another, and that is the widest of several such stretches. But to count as hyperbolic it has to be larger in size than ε₂ in both, and no such range is 0.05 eV wide. Within that stretch it comes nearest at 1.30 eV, where ε is 10 + 27i across c and −21 + 52i along c."]}, "run_times": {"this_property": ["r²SCAN single point with independent-particle optics (20 atoms, 224 k-points, 112-point k-mesh for the optics, 291 bands, k·p interpolation between the k-points): 2.3 min on 4 vCPUs (AMD EPYC)."]}}